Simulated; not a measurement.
{"formula": "Y5PtGa2", "space_group": "I4/mcm", "property": "orbital make-up of the electronic states", "method": {"name": "r²SCAN, with Löwdin's projections of the states", "program": "our DFT code", "known_error": "In our tests on 61 crystals, our DFT code and VASP agreed within 0.05 eV on a centre and 1 point on a share nine times in ten, but another choice of orbitals often changes a share by 10 to 60% of itself, and typically moves a centre by 0.1 eV, or by 0.3 for an early metal's d and 0.7 for a metal's p."}, "notes": ["Our DFT code projects the states on free atoms' orbitals, made orthogonal by Löwdin's method, and our own script averages over energy, so counts and shares are approximate.", "A shell's centre is the mean energy of the middle 80% of its filled states, over all its element's atoms, and its marks are the means around their 10% and 90% points. Its count includes its share of the bonds, so a formally empty shell has one too.", "Energies are from the Fermi level, and states are counted down to −12 eV, or −17 for Y 4d, Ga 4s and Ga 4p. A shell may have gaps between its marks, so its centre is a mean and needn't be a level. Weight in a distant band can pull a mark far out, and the centre too.", "Densities of states are of both spins, and are converged to about 5%, except beside narrow peaks and in dips. Those at the Fermi level are averaged over about 0.1 eV, so beside a steep edge they take in its tail.", "The rest of the states lies in shells that aren't named, such as most elements' outer s, or in no orbital, as between the atoms. Most metals' empty p shells aren't projected on, so their neighbours' counts and shares take in part of that weight.", "The d shell of Y is wide enough to take in part of the neighbours' states, so its weight in the filled states and at the Fermi level can be too high.", "These states are calculated without spin–orbit coupling, which would split Pt 5d."], "structure": {"cell": {"a": 7.41, "c": 14.65}, "sites": [["Y", "4c", 0, 0, 0], ["Y", "16l", 0.1738, 0.6738, 0.1483], ["Pt", "4a", 0, 0, 0.25], ["Ga", "8h", 0.38, 0.88, 0]], "relaxed_in": "r²SCAN", "starting_structure": "a calculated one from the Alexandria database"}, "values": {"filled_shells": {"Y 4d": {"electrons_per_atom": 1.9, "centre_eV": -1.59, "lower_mark_eV": -4.5, "upper_mark_eV": -0.2}, "Pt 5d": {"electrons_per_atom": 9.0, "centre_eV": -3.24, "lower_mark_eV": -3.4, "upper_mark_eV": -2.7}, "Ga 4s": {"electrons_per_atom": 1.1, "centre_eV": -6.32, "lower_mark_eV": -7.8, "upper_mark_eV": -3.6}, "Ga 4p": {"electrons_per_atom": 2.5, "centre_eV": -1.7, "lower_mark_eV": -4.6, "upper_mark_eV": -0.4}}, "states_at_the_fermi_level_per_eV_per_atom": 0.77, "mean_states_per_eV_per_atom_in_ranges_from_the_fermi_level": {"−1.5 to 0 eV": 0.83, "−0.3 to 0 eV": 0.99, "0 to 0.3 eV": 0.68, "0 to 1.5 eV": 0.97}, "shares_at_the_fermi_level_percent": {"Y 4d": 71, "Ga 4p": 12, "Pt 5d": 3, "the rest": 14}, "states_at_the_fermi_level_per_eV_per_atom_of_its_element": {"Y 4d": 0.87, "Pt 5d": 0.16, "Ga 4s": 0.015, "Ga 4p": 0.38}}, "ground_state": {"method": "r²SCAN", "program": "our DFT code", "energy_above_hull_meV_per_atom": 61, "magnetic_order": "none"}, "notes_on_the_results": {"notes": ["Within 1.5 eV of the Fermi level the density of states, per eV and atom and averaged over about 0.1 eV, is highest (1.32) at +0.55 eV. Within 1.5 eV of the Fermi level it is lowest (0.34) at the lower end of that range."]}, "run_times": {"this_property": ["Our DFT code, r²SCAN single point with density of states (16 atoms, 6×6×6 k-mesh, 10×10×10 k-mesh for the density of states): 57 s on 16 vCPUs (Intel Xeon)."]}}